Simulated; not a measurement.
{"formula": "ThPuBr6", "space_group": "R-3", "property": "magnetic ground state among collinear orders", "method": {"name": "r²SCAN+rVV10", "program": "dft", "known_error": "On compounds of Ce, Yb and the actinides in our tests, it told rightly whether a magnet has a net moment or is an antiferromagnet in 29 of 41, and gave moments to 30 of 43 that have no magnetic order."}, "notes": ["The moments are spins alone, and a site's is that within a sphere whose radius is about 0.4 of its atom's shortest bond.", "The values with spin–orbit coupling rest on a further run, with no atom moved and the spins started along c. All the others leave it out. A small change in an actinide's spin doesn't show that the coupling matters little.", "A partly filled 5f shell has several states in r²SCAN, and a calculation can end in one that is up to 0.1 eV per atom above the lowest, with another gap and another ranking of the magnetic orders.", "The moments on plutonium are the spins alone, without the orbital moment, which opposes the spin and is usually as large or larger. The real moments on plutonium, and their order, may be quite different, or they may vanish. With five 5f electrons plutonium's real moment is about 1 μB at most, and with six it is zero, so a larger spin here doesn't mean a larger real moment.", "r²SCAN puts the filled 5f levels of plutonium too high and the empty ones too low, so the real gap may be much wider than r²SCAN's, as it was by 1.5 to 2 eV in our tests of three dioxides.", "The ground state's two gaps alone don't show whether spin–orbit coupling has inverted the bands.", "With spin–orbit coupling a gap in r²SCAN+rVV10 is usually too narrow, unless the bands are inverted, so it needn't be nearer the real one than the gap without."], "caution": "Some of these results are doubtful; see the notes after them.", "values": {"magnetic_order": "ferromagnetic", "kind_of_order_is_decided_in_this_method": true, "net_moment_μB_per_formula_unit": 6.0, "magnetisation_T": 0.25, "site_moments_μB": {"Th": 0.1, "Pu": 5.46}, "with_spin_orbit": {"sizes_of_spin_moments_μB": {"Pu": 5.26}, "net_spin_moment_μB_per_formula_unit": 5.84}, "without_it_on_the_same_k_points": {"sizes_of_spin_moments_μB": {"Pu": 5.46}, "net_spin_moment_μB_per_formula_unit": 6.0}}, "structure": {"cell": {"a": 7.057, "c": 19.738}, "sites": [["Th", "3a", 0, 0, 0], ["Pu", "3b", 0, 0, 0.5], ["Br", "18f", -0.0227, 0.3205, 0.0824]], "relaxed_in": "r²SCAN+rVV10", "starting_structure": "a calculated one from the Alexandria database"}, "ground_state": {"method": "r²SCAN+rVV10", "program": "dft", "energy_above_hull_meV_per_atom": 73}, "notes_on_the_results": {"notes": ["By their coarse meshes of k-points, the list's energies can be several meV off.", "This is the lowest state found from five collinear starts. The list's distances and energies, per Pu, are from rougher runs with fewer k-points, on the structure relaxed from parallel spins. With the full k-points, and relaxed only where that promised a gain, the best other state lies 4.0 meV per Pu higher. The list leaves out further states, from +159 up."]}}